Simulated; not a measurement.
{"formula": "TlCeCu2F8", "space_group": "I422", "property": "electric field gradients and quadrupole couplings", "method": {"name": "r²SCAN+U (U = 1 eV on Ce)", "program": "dft", "known_error": "In our tests on 74 crystals, none a known magnet or with a U, 83 quadrupole couplings lay typically 10% from the measured ones, but small ones can be far off, and in four salts with nearly degenerate d orbitals Fe's Mössbauer splittings were mostly 1.6 to 3 times too large."}, "notes": ["The gradients are for atoms at rest. Vzz is the tensor's principal value of largest size. A coupling is the size of eQVzz/h, for the isotope's tabulated quadrupole moment Q (Stone, IAEA, INDC(NDS)-0833, 2021).", "Spin–orbit coupling is left out, which can move the gradients at and beside Tl and Ce. In our tests it moved some heavy elements' by next to nothing, and Bi's in Bi₂Se₃ by over half.", "We haven't compared a gradient at Tl with measurement, so the known error doesn't cover it.", "The remaining notes are on the crystal's structure and ground state.", "r²SCAN+U can choose the wrong magnetic order, or give one to a crystal that really has none."], "caution": "The crystal's structure or ground state is in some doubt; see the notes after the results.", "values": {"sites": {"Tl": {"Vzz_1e21_V_per_m2": 6.62, "asymmetry": 0.03}, "Ce": {"Vzz_1e21_V_per_m2": null}, "Cu": {"Vzz_1e21_V_per_m2": -11.9, "asymmetry": 0.05, "Vzz_axis": "at right angles to c", "isotope": "63Cu", "quadrupole_coupling_size_MHz": 63.2, "highest_NQR_line_MHz": 31.6}, "F": {"Vzz_1e21_V_per_m2": 9.21, "asymmetry": 0.38}}}, "structure": {"cell": {"a": 5.909, "c": 10.501}, "sites": [["Tl", "2a", 0, 0, 0], ["Ce", "2b", 0, 0, 0.5], ["Cu", "4d", 0, 0.5, 0.25], ["F", "16k", 0.1325, 0.3081, 0.6257]], "relaxed_in": "r²SCAN+U (U = 1 eV on Ce)", "starting_structure": "a calculated one, made by putting other elements into a structure from the Materials Project or the Crystallography Open Database and relaxing it with the learned potential PET-OMat"}, "ground_state": {"method": "r²SCAN+U", "program": "dft", "energy_above_hull_meV_per_atom": 39, "magnetic_order": "ferrimagnetic", "kind_of_order_is_decided_in_this_method": false}, "notes_on_the_results": {"notes": ["In 10²¹ V/m², Vzz comes out as +5.19 (asymmetry 0.00) at Ce. That isn't given as a value, since the f shell may be partly filled, and this calculation can't be relied on for which of its orbitals are filled.", "Among the atoms of Cu, Vzz lies along 2 different directions.", "By Löwdin's projections, Cu's d orbitals hold 9.22 electrons, and dxy + dx²−y² − (dxz + dyz)/2 − dz² is −0.66, with z along the axis of Vzz. These counts move charge from anions to cations, so they compare only between sites with like neighbours, and to about 0.03 electron. A positive imbalance makes Vzz more positive, but uneven p orbitals, which aren't counted, often outweigh it.", "The gradients are those of the magnetic state, whose order, uneven filling of the orbitals or slight distortion can give a site a gradient or an asymmetry that the structure's symmetry forbids. Where it makes a site's atoms differ, the largest is given. Vzz runs from +8.79 to +9.21 at F. An NQR line leaves out the hyperfine field of that order, which would split it.", "The remaining notes are on the crystal's structure and ground state.", "The magnetic order is undecided, since the lowest states are too close to rank with confidence.", "The gap depends on the order: in r²SCAN+U and on the same k-points, another state, with opposed spins and no net moment, has a gap that is 0.08 eV wider.", "An order of the f orbitals shifts atoms by up to 0.03 Å, which is averaged out in the structure that is given.", "The electrons with a U may settle in several states, and this is the lowest that a search found in this cell.", "The crystal has moments on Cu, which has no U, and in our tests on such compounds so narrow a gap in r²SCAN+U was typically a seventh of HSE06's."]}, "run_times": {"this_property": ["r²SCAN+U single point with electric field gradients (12 atoms, 480 k-points, spin-polarised): 2.1 min on 16 vCPUs (Intel Xeon).", "r²SCAN+U single point (12 atoms, 480 k-points, spin-polarised): 2.9 min on 16 vCPUs (Intel Xeon).", "Together these used 80 vCPU-minutes."]}}